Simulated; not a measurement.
{"formula": "LiPb2B5O10", "space_group": "P2_1/m", "property": "orbital make-up of the electronic states", "method": {"name": "r²SCAN, with Löwdin's projections of the states", "program": "our DFT code", "known_error": "In our tests on 61 crystals, our DFT code and VASP agreed within 0.05 eV on a centre and 1 point on a share nine times in ten, but another choice of orbitals often changes a share by 10 to 60% of itself, and typically moves a centre by 0.1 eV, or by 0.3 for an early metal's d and 0.7 for a metal's p."}, "notes": ["Our DFT code projects the states on free atoms' orbitals, made orthogonal by Löwdin's method, and our own script averages over energy, so counts and shares are approximate.", "A shell's centre is the mean energy of the middle 80% of its filled states, over all its element's atoms, and its marks are the means around their 10% and 90% points. Its count includes its share of the bonds, so a formally empty shell has one too.", "What a shell has below the lowest energy that is counted, as in the 2s bands of N, O and F, is left out, so its count can be short.", "Energies are from the valence-band top, and states are counted down to −12 eV, or −17 for Pb 6s. A shell may have gaps between its marks, so its centre is a mean and needn't be a level. Weight in a distant band can pull a mark far out, and the centre too.", "The shares of the highest filled and the lowest empty state are means over any states that are degenerate with them. Those within 0.3 eV can differ, since a flatter band nearby can outweigh that state.", "The rest of the states lies in shells that aren't named, such as most elements' outer s, or in no orbital, as between the atoms. Most metals' empty p shells aren't projected on, so their neighbours' counts and shares take in part of that weight.", "These states are calculated without spin–orbit coupling, which would split Pb 6p.", "The remaining notes are on the crystal's structure and ground state.", "The gap in r²SCAN is typically 20 to 30% too narrow, by our tests.", "With spin–orbit coupling a gap in r²SCAN is usually too narrow, so it needn't be nearer the real one than the gap without."], "values": {"filled_shells": {"Pb 6s": {"electrons_per_atom": 1.9, "centre_eV": -5.38, "lower_mark_eV": -7.6, "upper_mark_eV": -0.7}, "Pb 6p": {"electrons_per_atom": 0.8, "centre_eV": -2.89, "lower_mark_eV": -5.5, "upper_mark_eV": -1.0}, "B 2p": {"electrons_per_atom": 1.1, "centre_eV": -5.46, "lower_mark_eV": -7.8, "upper_mark_eV": -2.6}, "O 2p": {"electrons_per_atom": 4.9, "centre_eV": -3.3, "lower_mark_eV": -7.4, "upper_mark_eV": -0.9}}, "shares_within_0.3_eV_of_the_valence_band_top_percent": {"O 2p": 78, "Pb 6s": 15, "Pb 6p": 4, "B 2p": 1, "the rest": 2}, "shares_within_0.3_eV_of_the_conduction_band_bottom_percent": {"Pb 6p": 72, "O 2p": 7, "B 2p": 3, "the rest": 17}, "shares_of_the_highest_filled_state_percent": {"O 2p": 83, "Pb 6s": 14, "Pb 6p": 2, "the rest": 1}, "shares_of_the_lowest_empty_state_percent": {"Pb 6p": 73, "O 2p": 6, "B 2p": 3, "the rest": 18}}, "structure": {"cell": {"a": 4.415, "b": 14.066, "c": 6.897, "beta": 107.79}, "sites": [["Li", "2e", 0.0681, 0.25, 0.0225], ["Pb", "4f", 0.392, 0.5814, 0.6898], ["B", "2e", 0.3385, 0.25, 0.4897], ["B", "4f", 0.031, 0.5763, 0.1842], ["B", "4f", 0.4672, 0.1615, 0.8173], ["O", "2e", 0.3063, 0.25, 0.2906], ["O", "2e", 0.4005, 0.25, 0.9002], ["O", "4f", 0.1752, 0.5085, 0.3213], ["O", "4f", 0.1869, 0.6415, 0.1025], ["O", "4f", 0.3015, 0.0805, 0.8805], ["O", "4f", 0.3666, 0.1644, 0.593]], "relaxed_in": "r²SCAN", "starting_structure": "a calculated one from the Materials Cloud three-dimensional crystals database, as copied in the data set Massive Atomic Diversity"}, "ground_state": {"method": "r²SCAN", "program": "our DFT code", "energy_above_hull_meV_per_atom": 0, "magnetic_order": "none"}, "run_times": {"this_property": ["Our DFT code, r²SCAN single point with density of states (36 atoms, 72 k-points, 468-point k-mesh for the density of states): 68 s on 16 vCPUs (AMD EPYC)."]}}